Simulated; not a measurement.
{"formula": "Ba3LaScS6", "space_group": "R-3c", "property": "lattice thermal conductivity", "of": {"temperature_K": 600}, "method": {"name": "the phonons' Boltzmann equation with three-phonon, four-phonon and isotope scattering, and wave-like tunnelling between branches, on forces from r²SCAN+rVV10", "program": "The DFT code, phono3py 4.13 and FourPhonon 1.3, with our own scripts for the force constants", "known_error": "In our test of r²SCAN near 300 K on 7 crystals with such strongly damped phonons, it was typically a factor of 1.4 from the measured value, and mostly too low."}, "notes": ["La and Sc are ordered here on sites with like surroundings, over which a real sample may mix them at random. The conductivity is the ordered model's. Scattering by disorder is left out, so the disordered alloy's may be several times lower, above all where it mixes unlike masses.", "The conductivity is a mean over directions, for the perfect lattice as it is at 0 K, whether or not that survives to this temperature.", "The force constants were fitted to the forces in 64 randomly displaced supercells, with Born charges found by perturbation theory with r²SCAN.", "The strongest bonds set the cubic forces' share, which says little of a loosely held atom.", "The carriers' medians are weighted by the heat that each mode carries, and that of the free path needn't be the product of the other two. These medians follow whichever modes still carry the heat, so more scattering can raise them.", "Branches are counted from the lowest at each wavevector.", "The phonons' mesh has 375 wavevectors, and a listed mode's share of the heat is that of all its equivalent wavevectors together. The modes nearest Γ also stand for the longer waves that the mesh misses, so their shares, and those of the lowest frequencies, depend on the mesh.", "Tunnelling between branches is in the conductivity, and is left out of the shares of the heat and of the medians.", "Wavevectors q are in the reciprocal axes of the conventional cell.", "The remaining notes are on the crystal's structure and ground state.", "The gap in r²SCAN+rVV10 is typically 20 to 30% too narrow, by our tests."], "caution": "Some of these results are doubtful; see the notes after them.", "structure": {"cell": {"a": 12.09, "c": 14.207}, "sites": [["Ba", "18e", 0.3749, 0, 0.25], ["La", "6a", 0, 0, 0.25], ["Sc", "6b", 0, 0, 0], ["S", "36f", 0.0241, 0.1827, 0.3899]], "relaxed_in": "r²SCAN+rVV10", "starting_structure": "a guess, made by putting other elements into another crystal's structure, and relaxing or resizing it with learned potentials"}, "values": {"conductivity_W_per_m_K": 1.1, "conductivity_by_axis_W_per_m_K": {"a": 0.99, "b": 0.99, "c": 1.4}, "isotopically_pure_conductivity_W_per_m_K": 1.1, "conductivity_in_100_nm_grains_W_per_m_K": 0.92, "conductivity_by_axis_within_one_100_nm_grain_W_per_m_K": {"a": 0.81, "b": 0.81, "c": 1.1}, "frequency_below_which_heat_is_carried_in_100_nm_grains_cm-1": {"50%": 45, "90%": 154}, "percent_of_heat_by_the_lowest_three_branches_in_100_nm_grains": 69, "lattice_thermal_diffusivity_mm2_per_s": 0.75, "isochoric_heat_capacity_MJ_per_m3_K": 1.5, "heat_carriers": {"median_free_path_nm": 18, "median_speed_km_per_s": 2.5, "median_lifetime_ps": 7.1, "percent_of_heat_capacity_that_carries_half_the_heat": 0.54}, "frequency_below_which_heat_is_carried_cm-1": {"50%": 37, "90%": 126}, "percent_of_heat_by_frequency_cm-1": {"0 to 25": 20, "25 to 50": 45, "50 to 75": 16, "75 to 100": 5, "100 to 125": 3, "125 to 150": 2, "150 to 175": 1, "175 to 200": 1, "200 to 225": 1, "over 225": 5}, "percent_of_heat_by_branch": {"1": 22, "2": 27, "3": 27, "4": 2, "5": 2, "6": 1, "7 to 66": 19}, "modes_that_carry_the_most_heat": [{"branch": 3, "at": "q = (1/5, 0, 0)", "equivalent_wavevectors": 6, "frequency_cm-1": 28, "speed_km_per_s": 4.3, "lifetime_ps": 18, "percent_of_heat": 8.2}, {"branch": 3, "at": "q = (0, 0, 1/5)", "equivalent_wavevectors": 2, "frequency_cm-1": 25, "speed_km_per_s": 5.2, "lifetime_ps": 24, "percent_of_heat": 3.9}, {"branch": 2, "at": "q = (1/5, 0, 1/5)", "equivalent_wavevectors": 6, "frequency_cm-1": 23, "speed_km_per_s": 2.8, "lifetime_ps": 24, "percent_of_heat": 3.6}, {"branch": 2, "at": "q = (0, 1/5, 1/5)", "equivalent_wavevectors": 6, "frequency_cm-1": 23, "speed_km_per_s": 2.8, "lifetime_ps": 23, "percent_of_heat": 3.5}, {"branch": 3, "at": "q = (1/5, 0, 1/5)", "equivalent_wavevectors": 6, "frequency_cm-1": 37, "speed_km_per_s": 4.5, "lifetime_ps": 8.7, "percent_of_heat": 3.5}, {"branch": 1, "at": "q = (1/5, 0, 0)", "equivalent_wavevectors": 6, "frequency_cm-1": 16, "speed_km_per_s": 2.5, "lifetime_ps": 21, "percent_of_heat": 3.3}, {"branch": 2, "at": "q = (1/5, 0, 0)", "equivalent_wavevectors": 6, "frequency_cm-1": 18, "speed_km_per_s": 2.7, "lifetime_ps": 17, "percent_of_heat": 3.0}, {"branch": 3, "at": "q = (0, 1/5, 1/5)", "equivalent_wavevectors": 6, "frequency_cm-1": 36, "speed_km_per_s": 4.4, "lifetime_ps": 7.8, "percent_of_heat": 3.0}], "heat_capacity_weighted_anharmonic_linewidth_percent_of_frequency": 4.8, "cubic_forces_at_classical_thermal_displacements_percent_of_harmonic": 23, "four_phonon_percent_of_heat_carrying_phonons_scattering": 7, "tunnelling_percent_of_conductivity": 22}, "ground_state": {"method": "r²SCAN+rVV10", "program": "dft", "energy_above_hull_meV_per_atom": 0, "magnetic_order": "none"}, "notes_on_the_results": {"notes": ["The conductivity would be 7% higher without four-phonon scattering, and unchanged in the relaxation-time approximation.", "Our own correction for the longest sound waves, which phono3py's mesh samples poorly, gives 12% of the conductivity.", "The grains' walls are taken to scatter every phonon. The conductivity in grains includes 0.25 W/(m K) of tunnelling, which was calculated again with the walls' scattering added to the modes' widths. The values by axis within one grain include tunnelling.", "Tunnelling isn't calculated again for the mean values without four-phonon scattering and with one isotope of each element, but is held at 0.25 W/(m K).", "By the fitted force constants, the lowest optical mode at Γ is 61 cm⁻¹, with 49% of its kinetic energy on La, 35% on Ba and 16% on S; and the lowest mode of the waves that double the cell, at q = (1/2, 0, 1/2), is 46 cm⁻¹, moving the atoms mostly perpendicular to c, with 54% of its kinetic energy on Ba, 23% on La and 19% on S. A mode can be low because its atoms are heavy, so these shares needn't show which atom is held most loosely.", "At 600 K its phonons are strongly damped. Heat then also shifts their frequencies, which is left out, and can change the value by a third or more.", "A separate calculation of its harmonic spectrum, by frozen waves, found no imaginary mode at its own wavevectors."]}, "run_times": {"this_property": ["Drawing of randomly displaced supercells: 2 s on 4 vCPUs (AMD EPYC).", "r²SCAN+rVV10 single point, 68 runs: from 9 s (66 atoms, 4 k-points) to 64 s (110 atoms, 2×2×2 k-mesh) on 16 vCPUs (AMD EPYC), summing to 26 min.", "r²SCAN DFPT permittivity and Born charges with their ground state (22 atoms, 32 k-points, further k-points of its own for the field's response): 24 s on 16 vCPUs (AMD EPYC).", "phono3py and FourPhonon, phonon Boltzmann transport with three-phonon scattering and randomly sampled four-phonon processes, after a fit of force constants to given forces (22 atoms, 375 three-phonon q-points): 5.7 min on 16 vCPUs (Intel Xeon).", "Together these used 8.5 vCPU-hours."]}}